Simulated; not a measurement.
{"material": "PbHf₀.₅Sn₀.₅O₃/Sr₀.₅Pb₀.₅HfO₃ on BaTiO₃(001)", "family": "junctions of perovskite oxides", "design": {"substrate": "BaTiO3", "face": "001", "first": "PbHf0.5Sn0.5O3", "second": "Sr0.5Pb0.5HfO3"}, "junction": "PbHf₀.₅Sn₀.₅O₃/Sr₀.₅Pb₀.₅HfO₃ on BaTiO₃(001)", "structure": "perovskite", "substrate": "BaTiO₃", "face": "(001)", "method": {"program": "dft", "version": "0.2.0 for most permittivities and relaxations of superlattices", "settings": "PAW at 520 eV. Each layer is relaxed in r²SCAN as a strained bulk crystal. Its band edges are those of a dielectric-dependent hybrid, which is PBE0 with its share of exact exchange set once to the inverse of the layer's electronic permittivity in r²SCAN. r²SCAN adds the shifts from a finer k-mesh and from spin–orbit coupling. The potentials at the atoms of an r²SCAN superlattice line up the two layers, whose middles are held while the interfaces relax, and the barriers are the mean of its two interfaces'."}, "check_against_measurements": {"summary": "The barrier for holes was compared with five measured junctions (Schafranek et al., 2011; Treske et al., 2015; Baniecki et al., 2017; Kim et al., 2019; Hoffmann et al., 2026), which are too few for a verdict. Two of the five are photoemission values that their authors think 0.3 and 0.4 eV too small, and two more junctions were left out since laboratories disagree. Its mean error was 0.58 eV in a value, more than the measured values' mean size of 0.34 eV, and 0.43 eV in a change between two junctions, which beats predicting no change (0.73 eV) only through one of the five. Two barriers calculated as 1.1 eV were measured as 0.16 and 0.30 eV, and one calculated as −0.54 eV as 0.15 eV. HSE06, which hadn't been chosen beforehand, did better on the same five, with 0.37 eV in a value and 0.16 eV in a change. The barrier for electrons did worse than predicting no change, with a mean error of 1.2 eV on six junctions, whose values were derived from valence offsets and gaps, or from tunnelling fits that their authors call underestimates (Kim et al., 2017 and 2019; Cho et al., 2021). Alloys and the gaps are unchecked.", "properties": {"barrier for holes": {"bar": "missed, with too few cases, an error in a change of 0.43 eV, against a bar of 0.35 and 0.73 for predicting no change, and an error in a value of 0.58 eV, against a bar of 0.17", "least_change_taken_as_resolved": "0.75 eV"}}, "failed": {"barrier for electrons": "an error in a change of 0.83 eV, against a bar of 0.13 and 0.27 for predicting no change"}}, "warnings": "An alloy is one small ordered cell, the interfaces are undoped, and the atoms don't vibrate. Whether a layer could be grown, or would relax its strain, separate or take another structure, is untested. Each bulk layer keeps a centre of inversion, so a ferroelectric is calculated unpolarised. The superlattice's free planes can polarise. In five junctions with a titanate, barring their moves in the plane changed the r²SCAN line-up by up to 0.05 eV. Relaxed in the DFT code's r²SCAN, eleven alloys' lattice constants lay from 0.1% below to 0.8% above the interpolated ones, so an alloy's strains can be out by that much. Two B cations in equal amounts are in rock-salt order, whose gap may be far from a random alloy's. The layers share an AO plane at one interface and a BO₂ plane at the other, and the barriers are the mean of the two. Those planes leave no charge even where the cations' valences differ, so any electron gas is left out.", "definitions": "The barrier for electrons is the second layer's conduction edge less the first's, and that for holes is the first's valence edge less the second's. Of the four methods, the last is the result, and the only one that the check against measurements speaks of. The substrate only sets the lattice in the plane. Strain is positive under tension, against a lattice that in an alloy is interpolated linearly between calculated ones.", "barriers_from_the_first_layer_into_the_second_eV": {"r²SCAN": {"electrons": 1.07, "holes": -0.128}, "HSE06": {"electrons": 1.117, "holes": -0.161}, "dielectric-dependent hybrid": {"electrons": 1.178, "holes": -0.043}, "that hybrid with spin–orbit coupling": {"electrons": 0.771, "holes": -0.06}}, "calculated_alignment": "between straddling and staggered, as one barrier is under 0.1 eV", "layers": [{"material": "PbHf₀.₅Sn₀.₅O₃", "is_an_ordered_model_of_an_alloy": true, "strains_along_the_cell_vectors_in_the_plane_percent": [-2.37, -2.37], "principal_strains_in_the_plane_percent": [-2.37, -2.37], "strain_along_the_growth_percent": 2.45, "mean_bonds_A": {"Hf–O": 2.07, "Sn–O": 2.053}, "mean_B_O_B_angles_degrees": {"in the plane": 157.0, "across the plane": 167.6}, "electronic_permittivity_r2scan": 5.63, "share_of_exact_exchange": 0.178, "orbitals_of_the_edges_r2scan": {"valence": {"O 2p": 0.731, "Pb 6s": 0.252, "Pb 6p": 0.008}, "conduction": {"O 2s": 0.157, "O 2p": 0.048, "Hf 5d": 0.033, "Pb 6p": 0.756}}, "gap_eV": {"r²SCAN": 2.743, "HSE06": 3.322, "dielectric-dependent hybrid": 3.499, "that hybrid with spin–orbit coupling": 3.176}, "structure_before_relaxing_A": {"symbols": ["O", "O", "O", "O", "O", "O", "O", "O", "O", "O", "O", "O", "Hf", "Sn", "Sn", "Hf", "Pb", "Pb", "Pb", "Pb"], "cell": [[5.649, 0.0, 0.0], [0.0, 5.649, 0.0], [0.0, 0.0, 8.301502]], "positions": [[1.271025, 1.553475, -0.207528], [4.095525, 1.271025, 0.207528], [1.553475, 4.377975, -0.207528], [4.377975, 4.095525, 0.207528], [0.282462, 0.0, 2.075375], [2.542038, 2.8245, 2.075375], [1.553475, 1.271025, 4.358279], [4.377975, 1.553475, 3.943222], [1.271025, 4.095525, 4.358279], [4.095525, 4.377975, 3.943222], [-0.282462, 0.0, 6.226126], [3.106962, 2.8245, 6.226126], [0.0, 0.0, 0.0], [2.8245, 2.8245, 0.0], [0.0, 0.0, 4.150751], [2.8245, 2.8245, 4.150751], [2.8245, 0.0, 2.075375], [0.0, 2.8245, 2.075375], [2.8245, 0.0, 6.226126], [0.0, 2.8245, 6.226126]]}, "structure_after_relaxing_A": {"symbols": ["O", "O", "O", "O", "O", "O", "O", "O", "O", "O", "O", "O", "Hf", "Sn", "Sn", "Hf", "Pb", "Pb", "Pb", "Pb"], "cell": [[5.649, 0.0, 0.0], [0.0, 5.649, 0.0], [0.038109, -0.037905, 8.383714]], "positions": [[1.188459, 1.650947, 8.221929], [3.947109, 1.139338, -0.001968], [1.739999, 4.471757, 8.385682], [4.49865, 3.960147, 0.161785], [0.169892, 0.152349, 2.098442], [2.673662, 2.653199, 2.093414], [1.693204, 1.116694, 4.353641], [4.545445, 1.666209, 4.193825], [1.141664, 3.944885, 4.189889], [3.993905, 4.4944, 4.030072], [5.517217, -0.190254, 6.285271], [3.013446, 2.957896, 6.290299], [0.0, 0.0, -0.0], [2.8245, 2.8245, 0.0], [0.019054, -0.018953, 4.191857], [2.843554, 2.805547, 4.191857], [2.782831, 0.039918, 2.073956], [0.060723, 2.765629, 2.117901], [2.904277, -0.077823, 6.309758], [-0.022614, 2.845465, 6.265813]]}}, {"material": "Sr₀.₅Pb₀.₅HfO₃", "is_an_ordered_model_of_an_alloy": true, "strains_along_the_cell_vectors_in_the_plane_percent": [-2.55, -2.55], "principal_strains_in_the_plane_percent": [-2.55, -2.55], "strain_along_the_growth_percent": 2.54, "mean_bonds_A": {"Hf–O": 2.07}, "mean_B_O_B_angles_degrees": {"in the plane": 153.8, "across the plane": 171.7}, "electronic_permittivity_r2scan": 4.93, "share_of_exact_exchange": 0.203, "orbitals_of_the_edges_r2scan": {"valence": {"O 2p": 0.757, "Pb 6s": 0.237}, "conduction": {"O 2s": 0.116, "O 2p": 0.098, "Hf 5s": 0.006, "Hf 6s": 0.011, "Hf 5d": 0.051, "Sr 5s": 0.056, "Pb 6p": 0.656}}, "gap_eV": {"r²SCAN": 3.685, "HSE06": 4.278, "dielectric-dependent hybrid": 4.634, "that hybrid with spin–orbit coupling": 3.886}, "structure_before_relaxing_A": {"symbols": ["O", "O", "O", "O", "O", "O", "O", "O", "O", "O", "O", "O", "Hf", "Hf", "Hf", "Hf", "Sr", "Pb", "Sr", "Pb"], "cell": [[5.649, 0.0, 0.0], [0.0, 5.649, 0.0], [0.0, 0.0, 8.326202]], "positions": [[1.271025, 1.553475, -0.20816], [4.095525, 1.271025, 0.20816], [1.553475, 4.377975, -0.20816], [4.377975, 4.095525, 0.20816], [0.282443, 0.0, 2.081551], [2.542057, 2.8245, 2.081551], [1.553475, 1.271025, 4.371261], [4.377975, 1.553475, 3.954941], [1.271025, 4.095525, 4.371261], [4.095525, 4.377975, 3.954941], [-0.282443, 0.0, 6.244652], [3.106943, 2.8245, 6.244652], [0.0, 0.0, 0.0], [2.8245, 2.8245, 0.0], [0.0, 0.0, 4.163101], [2.8245, 2.8245, 4.163101], [2.8245, 0.0, 2.081551], [0.0, 2.8245, 2.081551], [2.8245, 0.0, 6.244652], [0.0, 2.8245, 6.244652]]}, "structure_after_relaxing_A": {"symbols": ["O", "O", "O", "O", "O", "O", "O", "O", "O", "O", "O", "O", "Hf", "Hf", "Hf", "Hf", "Sr", "Pb", "Sr", "Pb"], "cell": [[5.649, 0.0, 0.0], [0.0, 5.649, 0.0], [0.0, -0.035281, 8.406629]], "positions": [[1.102898, 1.687182, 8.312236], [3.899705, 1.076421, 0.080288], [1.749295, 4.537298, 8.326341], [4.546102, 3.926537, 0.094393], [0.136886, -0.00882, 2.101657], [2.657236, 2.81568, 2.101657], [1.749295, 1.058781, 4.283603], [4.546102, 1.704822, 4.108922], [1.102898, 3.908897, 4.297707], [3.899705, 4.554939, 4.123026], [5.512114, -0.026461, 6.304972], [2.991764, 2.798039, 6.304972], [0.0, -0.0, 0.0], [2.8245, 2.8245, -0.0], [0.0, -0.01764, 4.203315], [2.8245, 2.80686, 4.203315], [2.810084, -0.00882, 2.101657], [0.066843, 2.81568, 2.101657], [2.838916, -0.026461, 6.304972], [-0.066843, 2.798039, 6.304972]]}}], "superlattice": {"thicknesses_A": {"PbHf₀.₅Sn₀.₅O₃": 23.1, "Sr₀.₅Pb₀.₅HfO₃": 27.3}, "atoms_held": [1, 3, 6, 8, 11, 14, 17, 20, 23, 26, 29, 31, 34, 36, 39, 42, 45, 48, 51, 53, 56, 59, 63, 66, 70, 73, 76, 79, 82, 85, 89, 92, 95, 98, 102, 105, 108, 111, 115, 118], "structure_before_relaxing_A": {"symbols": ["O", "O", "O", "O", "O", "O", "O", "O", "O", "O", "O", "O", "O", "O", "O", "O", "O", "O", "O", "O", "O", "O", "O", "O", "O", "O", "O", "O", "O", "O", "O", "O", "O", "Hf", "Hf", "Hf", "Sn", "Sn", "Sn", "Sn", "Sn", "Hf", "Hf", "Hf", "Pb", "Pb", "Pb", "Pb", "Pb", "Pb", "Pb", "Pb", "Pb", "Pb", "Pb", "O", "O", "O", "O", "O", "O", "O", "O", "O", "O", "O", "O", "O", "O", "O", "O", "O", "O", "O", "O", "O", "O", "O", "O", "O", "O", "O", "O", "O", "O", "O", "O", "O", "O", "O", "O", "O", "O", "O", "Hf", "Hf", "Hf", "Hf", "Hf", "Hf", "Hf", "Hf", "Hf", "Hf", "Hf", "Hf", "Hf", "Sr", "Sr", "Sr", "Pb", "Pb", "Pb", "Sr", "Sr", "Sr", "Sr", "Pb", "Pb", "Pb"], "cell": [[5.649, 0.0, 0.0], [0.0, 5.649, 0.0], [0.1048, -0.218902, 50.376758]], "positions": [[1.25515, 1.46995, 50.214973], [1.188459, 1.650947, 8.221929], [1.226568, 1.613042, 16.605643], [3.985218, 1.101433, 8.381746], [4.023327, 1.063528, 16.76546], [1.70189, 4.509662, 0.001968], [1.739999, 4.471757, 8.385682], [1.778108, 4.433852, 16.769396], [4.536759, 3.922242, 8.545499], [4.574868, 3.884337, 16.929213], [0.169892, 0.152349, 2.098442], [0.208001, 0.114444, 10.482156], [0.24611, 0.076539, 18.86587], [2.673662, 2.653199, 2.093414], [2.711771, 2.615294, 10.477128], [2.74988, 2.577389, 18.860842], [1.693204, 1.116694, 4.353641], [1.731313, 1.078789, 12.737355], [1.769422, 1.040884, 21.121069], [4.545445, 1.666209, 4.193825], [4.583554, 1.628304, 12.577539], [4.621663, 1.590399, 20.961253], [1.141664, 3.944885, 4.189889], [1.179773, 3.90698, 12.573603], [1.217882, 3.869075, 20.957317], [3.993905, 4.4944, 4.030072], [4.032014, 4.456495, 12.413786], [4.070123, 4.41859, 20.7975], [5.517217, 5.458746, 6.285271], [5.555326, 5.420841, 14.668985], [3.013446, 2.957896, 6.290299], [3.051555, 2.919991, 14.674013], [3.089664, 2.882086, 23.057727], [0.0, 0.0, 0.0], [0.038109, 5.611095, 8.383714], [0.076218, 5.57319, 16.767428], [2.862609, 2.786595, 8.383714], [2.900718, 2.74869, 16.767428], [0.019054, 5.630047, 4.191857], [0.057163, 5.592142, 12.575571], [0.095272, 5.554237, 20.959285], [2.843554, 2.805547, 4.191857], [2.881663, 2.767642, 12.575571], [2.919772, 2.729737, 20.959285], [2.782831, 0.039918, 2.073956], [2.82094, 0.002013, 10.45767], [2.859049, -0.035892, 18.841384], [0.060723, 2.765629, 2.117901], [0.098832, 2.727724, 10.501615], [0.136941, 2.689819, 18.885329], [2.904277, 5.571177, 6.309758], [2.942386, 5.533272, 14.693472], [5.626386, 2.845465, 6.265813], [5.664495, 2.80756, 14.649527], [0.053604, 2.769655, 23.033241], [1.207698, 1.609404, 25.062478], [1.207698, 1.574123, 33.469107], [1.207698, 1.538842, 41.875736], [4.004505, 0.963362, 25.237159], [4.004505, 0.928081, 33.643788], [4.004505, 0.8928, 42.050417], [3.899705, 1.076421, 0.080288], [1.854095, 4.45952, 25.076583], [1.854095, 4.424239, 33.483212], [1.854095, 4.388958, 41.889841], [4.650902, 3.813478, 25.251264], [4.650902, 3.778197, 33.657893], [4.650902, 3.742916, 42.064522], [4.546102, 3.926537, 0.094393], [0.241686, 5.527121, 27.258528], [0.241686, 5.49184, 35.665157], [0.241686, 5.456559, 44.071786], [2.762036, 2.702621, 27.258528], [2.762036, 2.66734, 35.665157], [2.762036, 2.632059, 44.071786], [1.854095, 0.945722, 29.440474], [1.854095, 0.910441, 37.847103], [1.854095, 0.87516, 46.253732], [4.650902, 1.591763, 29.265793], [4.650902, 1.556482, 37.672422], [4.650902, 1.521201, 46.079051], [1.207698, 3.795838, 29.454578], [1.207698, 3.760557, 37.861207], [1.207698, 3.725276, 46.267836], [4.004505, 4.44188, 29.279897], [4.004505, 4.406599, 37.686526], [4.004505, 4.371318, 46.093155], [5.616914, 5.544761, 23.055214], [5.616914, 5.50948, 31.461843], [5.616914, 5.474199, 39.868472], [5.616914, 5.438918, 48.275101], [3.096564, 2.68498, 31.461843], [3.096564, 2.649699, 39.868472], [3.096564, 2.614418, 48.275101], [0.1048, 5.535941, 25.156871], [0.1048, 5.50066, 33.5635], [0.1048, 5.465379, 41.970129], [2.9293, 2.711441, 25.156871], [2.9293, 2.67616, 33.5635], [2.9293, 2.640879, 41.970129], [2.8245, 2.8245, -0.0], [0.1048, 5.518301, 29.360186], [0.1048, 5.48302, 37.766815], [0.1048, 5.447739, 46.173444], [2.9293, 2.693801, 29.360186], [2.9293, 2.65852, 37.766815], [2.9293, 2.623239, 46.173444], [2.914884, 5.527121, 27.258528], [2.914884, 5.49184, 35.665157], [2.914884, 5.456559, 44.071786], [0.171643, 2.702621, 27.258528], [0.171643, 2.66734, 35.665157], [0.171643, 2.632059, 44.071786], [2.943716, 5.544761, 23.055214], [2.943716, 5.50948, 31.461843], [2.943716, 5.474199, 39.868472], [2.943716, 5.438918, 48.275101], [5.686957, 2.68498, 31.461843], [5.686957, 2.649699, 39.868472], [5.686957, 2.614418, 48.275101]]}, "structure_after_relaxing_A": {"symbols": ["O", "O", "O", "O", "O", "O", "O", "O", "O", "O", "O", "O", "O", "O", "O", "O", "O", "O", "O", "O", "O", "O", "O", "O", "O", "O", "O", "O", "O", "O", "O", "O", "O", "Hf", "Hf", "Hf", "Sn", "Sn", "Sn", "Sn", "Sn", "Hf", "Hf", "Hf", "Pb", "Pb", "Pb", "Pb", "Pb", "Pb", "Pb", "Pb", "Pb", "Pb", "Pb", "O", "O", "O", "O", "O", "O", "O", "O", "O", "O", "O", "O", "O", "O", "O", "O", "O", "O", "O", "O", "O", "O", "O", "O", "O", "O", "O", "O", "O", "O", "O", "O", "O", "O", "O", "O", "O", "O", "O", "Hf", "Hf", "Hf", "Hf", "Hf", "Hf", "Hf", "Hf", "Hf", "Hf", "Hf", "Hf", "Hf", "Sr", "Sr", "Sr", "Pb", "Pb", "Pb", "Sr", "Sr", "Sr", "Sr", "Pb", "Pb", "Pb"], "cell": [[5.649, 0.0, 0.0], [0.0, 5.649, 0.0], [0.1048, -0.218902, 50.376758]], "positions": [[1.230594, 1.489918, 50.197506], [1.188459, 1.650947, 8.221929], [1.219882, 1.615745, 16.615041], [3.985218, 1.101433, 8.381746], [4.02051, 1.060655, 16.765498], [1.750533, 4.565168, -0.045627], [1.739999, 4.471757, 8.385682], [1.778107, 4.435272, 16.771532], [4.536759, 3.922242, 8.545499], [4.578163, 3.878129, 16.926604], [0.185584, 0.152174, 2.097789], [0.208001, 0.114444, 10.482156], [0.235916, 0.074194, 18.871503], [2.692169, 2.665844, 2.095464], [2.711771, 2.615294, 10.477128], [2.7486, 2.582582, 18.857827], [1.6936, 1.121847, 4.359718], [1.731313, 1.078789, 12.737355], [1.778618, 1.025175, 21.13724], [4.549958, 1.665089, 4.191672], [4.583554, 1.628304, 12.577539], [4.609585, 1.58606, 20.96675], [1.148271, 3.946076, 4.190261], [1.179773, 3.90698, 12.573603], [1.217638, 3.875224, 20.961877], [4.004455, 4.489547, 4.030699], [4.032014, 4.456495, 12.413786], [4.045117, 4.436101, 20.856304], [5.521507, 5.462463, 6.285872], [5.555326, 5.420841, 14.668985], [3.014924, 2.953897, 6.295353], [3.051555, 2.919991, 14.674013], [3.051121, 2.829155, 23.05426], [0.003851, 0.001981, -0.008992], [0.038109, 5.611095, 8.383714], [0.073443, 5.570494, 16.769095], [2.862609, 2.786595, 8.383714], [2.899104, 2.747297, 16.767744], [0.024891, 5.630207, 4.192235], [0.057163, 5.592142, 12.575571], [0.087101, 5.555727, 20.967383], [2.848197, 2.805563, 4.197743], [2.881663, 2.767642, 12.575571], [2.912559, 2.730087, 20.961061], [2.784702, 0.039623, 2.053877], [2.82094, 0.002013, 10.45767], [2.853348, -0.040825, 18.862981], [0.060325, 2.766505, 2.136181], [0.098832, 2.727724, 10.501615], [0.13567, 2.682262, 18.876738], [2.906458, 5.573549, 6.310184], [2.942386, 5.533272, 14.693472], [5.631333, 2.844809, 6.268475], [5.664495, 2.80756, 14.649527], [0.038853, 2.783046, 23.042289], [1.207945, 1.605394, 25.007436], [1.207698, 1.574123, 33.469107], [1.202866, 1.540148, 41.854628], [4.001295, 0.968807, 25.164253], [4.004505, 0.928081, 33.643788], [3.998483, 0.888356, 42.028188], [3.915587, 1.081362, -0.028367], [1.849876, 4.465197, 25.148261], [1.854095, 4.424239, 33.483212], [1.847838, 4.385261, 41.907336], [4.639234, 3.822207, 25.300565], [4.650902, 3.778197, 33.657893], [4.641654, 3.749168, 42.082325], [4.56125, 3.922438, 0.128751], [0.213993, 5.645107, 27.252687], [0.241686, 5.49184, 35.665157], [0.237228, 5.543569, 44.068706], [2.780035, 2.61916, 27.256849], [2.762036, 2.66734, 35.665157], [2.77038, 2.573689, 44.068328], [1.858226, 0.943697, 29.463658], [1.854095, 0.910441, 37.847103], [1.847433, 0.881637, 46.284632], [4.663511, 1.603164, 29.315962], [4.650902, 1.556482, 37.672422], [4.645927, 1.516938, 46.13461], [1.213758, 3.801947, 29.402614], [1.207698, 3.760557, 37.861207], [1.203169, 3.722938, 46.19672], [4.009781, 4.440672, 29.250771], [4.004505, 4.406599, 37.686526], [4.004141, 4.373778, 46.049606], [5.625981, 5.398601, 23.055538], [5.619205, 5.460663, 31.45949], [5.616914, 5.474199, 39.868472], [5.641596, 5.317334, 48.271619], [3.089662, 2.713698, 31.46062], [3.096564, 2.649699, 39.868472], [3.08355, 2.710203, 48.26793], [0.100453, 5.53707, 25.151594], [0.1048, 5.50066, 33.5635], [0.100357, 5.464544, 41.966584], [2.923118, 2.715491, 25.154248], [2.9293, 2.67616, 33.5635], [2.927224, 2.636566, 41.968769], [2.832393, 2.828426, -0.009433], [0.106757, 5.521327, 29.35796], [0.1048, 5.48302, 37.766815], [0.103878, 5.446617, 46.167114], [2.931749, 2.691213, 29.357099], [2.9293, 2.65852, 37.766815], [2.929027, 2.627287, 46.168798], [2.921057, 5.537125, 27.246696], [2.914884, 5.49184, 35.665157], [2.90764, 5.461419, 44.060734], [0.165246, 2.648196, 27.263315], [0.171643, 2.66734, 35.665157], [0.166591, 2.583729, 44.073751], [2.932615, 5.534371, 23.068172], [2.950327, 5.506668, 31.463854], [2.943716, 5.474199, 39.868472], [2.94009, 5.432997, 48.264237], [5.692925, 2.718044, 31.457642], [5.686957, 2.649699, 39.868472], [5.696569, 2.66934, 48.263674]]}}, "run_times": ["r²SCAN relaxation of a strained layer in the DFT code, 4 runs (20 atoms): 32 to 50 s each on 16 vCPUs (AMD EPYC).", "r²SCAN bands and permittivity of a strained layer in the DFT code, 2 runs (20 atoms): 96 to 213 s each on 16 vCPUs (AMD EPYC, Intel Xeon).", "r²SCAN, HSE06, dielectric-dependent hybrid and spin–orbit levels of a strained layer in the DFT code, 2 runs (20 atoms): 232 to 304 s each on 16 vCPUs (AMD EPYC, Intel Xeon).", "r²SCAN relaxation of the superlattice (120 atoms): 339 s on 16 vCPUs (Intel Xeon)."]}